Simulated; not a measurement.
{"title": "Inhibitor's displacement, on α-cristobalite SiO₂(101) with 4.9 single silanols per nm²: first SiMe₃(NMe₂) binds at O–H and loses NMe₂ as HNMe₂; and in this step [AlMe₂(OiPr)]₂ displaces the grafted silyl group, which leaves with Me", "sort": "inhibitor's displacement", "process": "Steps of this sort occur in area-selective deposition. These molecules and this surface are one of many combinations that were calculated for comparison, and need not be a working process.", "equation": "O–SiMe₃* + [AlMe₂(OiPr)]₂ → O–Al₂Me₃(OiPr)₂* + SiMe₄", "notation": "A star marks what is bound to the surface. The atoms before a grafted atom count the surface's hydrogens that its ligands have taken, and it may be bonded to more. Me is methyl, NMe₂ is dimethylamido and OiPr is isopropoxo.", "surface": "α-cristobalite SiO₂(101) with 4.9 single silanols per nm², carrying the product of O–H* + SiMe₃(NMe₂) → O–SiMe₃* + HNMe₂. Its Si atom is bonded to one O of the face's own", "molecules": ["SiMe₃(NMe₂), (dimethylamino)trimethylsilane (DMATMS)", "[AlMe₂(OiPr)]₂, isopropoxodimethylaluminium dimer"], "series": [{"series": "on several surfaces: first SiMe₃(NMe₂) binds at X–H and loses NMe₂ as HNMe₂; and in this step [AlMe₂(OiPr)]₂ displaces the grafted silyl group, which leaves with Me", "what_changes": "the surface", "here": "α-cristobalite SiO₂(101) with 4.9 single silanols per nm²"}, {"series": "on α-cristobalite SiO₂(101) with 4.9 single silanols per nm²: first SiMe₃(NMe₂) binds at O–H and loses NMe₂ as HNMe₂; and in this step a precursor of Al displaces the grafted silyl group, which leaves with Me", "what_changes": "the rest of the precursor", "here": "[AlMe₂(OiPr)]₂"}], "method": {"slab": "The slab was cut from the bulk crystal, with two sheets of tetrahedra. Its lowest layers are held at the bulk's places, and their cut bonds are capped with H. Its top was annealed with the learned potential PET-MAD-S 1.6, and r²SCAN+rVV10 then chose among several forms. The cell has r²SCAN+rVV10's own lattice constants. For this record DFT relaxed all but the 40 held atoms of the slab's 124 (Si₃₃C₃H₂₄O₆₄), in a periodic cell of 12.86 by 12.86 Å at 99° (1.63 nm²) that is 27.5 Å high.", "dft": "Plane-wave PAW DFT in our DFT code, with a cutoff of 540 eV (around which the plane waves fade out), the Γ point alone, Gaussian smearing of 0.01 eV and a dipole correction. Each gas is one molecule in a box, at the same cutoff. Structures were converged on r²SCAN+rVV10's own forces, to 0.03 eV/Å unless a doubt says otherwise, by our optimiser, in which a learned potential only chooses the next point. Each energy is then a single point with a search for lower electronic states, magnetic ones included. The values in HSE06-D3(BJ), rev-vdW-DF2, RPBE and ωB97M-V are such single points on r²SCAN+rVV10's structures, and not those methods' own minima or saddles. RPBE has no dispersion term, so can put a state that dispersion binds, as it does a large adsorbed molecule, far too high.", "search": "Paths were searched with the potential PET-MAD (PET-MAD-S 1.6, learned from r²SCAN without spin), with D3(BJ) added. From 2 choices of reacting atoms it relaxed 288 poses with the bonds half made, tried to climb from 42 of them to saddles, and drove the bonds from 20 other starts, and found 22 paths, repeats included. A second learned potential made 181 further searches for saddles and relaxed 200 poses of the adsorbed gas. The path that is given began as the second potential's proposal. 8 of the lowest paths were then tried in DFT. The record gives one that runs downhill from the gas if there is one, and otherwise the lowest, preferring those without side reactions. Each saddle has a negative curvature in DFT, and was followed down on both sides. A lower path, or another reaction altogether, may exist. Any barrier between the gas and the path's start wasn't searched for in DFT.", "zero_point_terms": "They are harmonic, from the vibrations of 16 atoms at and around the reacting bonds, with all the others held. Each is for r²SCAN+rVV10's own states, and needn't suit a method whose value is between others. None is given for a value whose free molecule isn't wholly among those atoms.", "warnings": "The optimiser's points go through the program's interface for dynamics, which can warn of a trajectory's energy whenever the search jumps to an unrelated structure. A real change of electronic state at a given structure shows against its single point, and is then listed as a doubt."}, "known_errors": ["This sort of step hasn't been checked against measurements. Where 17 of our saddles' energies from the gas were set against experiments, mostly for small molecules on silicon and metals, r²SCAN+rVV10 was off by 0.38 eV on average (70% of their mean size), and too low in 16. On the same structures the error was 0.30 eV (55%) in rev-vdW-DF2, 0.28 eV (51%) in RPBE.", "In 97 random steps of this kind, searched with one potential, a second search with twice the tries found a path more than 0.1 eV lower, or one with no barrier, in 16, where barriers averaged 0.9 eV. Three slower ones hadn't ended, and neither search can find a mechanism that wasn't among its routes.", "On our structures, mostly of non-metals, VASP's single points repeated 133 of r²SCAN+rVV10's barriers to 0.008 eV on average (1% of their mean size), and 159 reaction energies to 0.012 eV (1%). A finer k-mesh moved such values by under 0.01 eV on average (under 1%), and by 0.17 eV at most.", "Energies are electronic ones, extrapolated to no smearing, with no zero-point, thermal or entropy terms and no spin–orbit coupling. They hold for this slab and coverage, and the slab's size wasn't varied for this case."], "reacting_bonds": {"site_and_mechanism": "across the silyl group's Si–O bond", "bonds_to_form": ["Al125–O98", "Si112–C130"], "bonds_to_break": ["Si112–O98"], "bonds_free_to_break_or_stay": ["Al125–C130", "Al125–O137"]}, "outcome": "One saddle was found on the path.", "values": [{"quantity": "barrier, for a part of the step", "definition": "The energy of the saddle less that of the adsorbed complex. The path itself starts 0.08 eV above the latter, and no barrier between those two was calculated.", "eV": {"r²SCAN+rVV10": 2.96, "HSE06-D3(BJ)": 3.06, "rev-vdW-DF2": 2.83, "RPBE": 2.95, "ωB97M-V": 2.98}, "agreement": "The slab's 4 methods with dispersion span 0.23 eV, or 8% of r²SCAN+rVV10's value.", "zero_point_term_to_add_eV": {"r²SCAN+rVV10": -0.02}}, {"quantity": "saddle's energy from the gas, for a part of the step", "definition": "The energy of the saddle less that of the reactants apart. It's negative where the saddle lies below the gas's level.", "eV": {"r²SCAN+rVV10": 2.01, "HSE06-D3(BJ)": 2.04, "rev-vdW-DF2": 2.01, "RPBE": 3.45, "ωB97M-V": 1.98}, "agreement": "The slab's 4 methods with dispersion agree on the sign, and span 0.06 eV, or 3% of r²SCAN+rVV10's value. RPBE, without dispersion, has the same sign as r²SCAN+rVV10."}, {"quantity": "reverse barrier, for a part of the step", "definition": "The energy of the saddle less that of the path's end.", "eV": {"r²SCAN+rVV10": 3.26, "HSE06-D3(BJ)": 3.4, "rev-vdW-DF2": 3.17, "RPBE": 3.36, "ωB97M-V": 3.29}, "agreement": "The slab's 4 methods with dispersion span 0.23 eV, or 7% of r²SCAN+rVV10's value.", "zero_point_term_to_add_eV": {"r²SCAN+rVV10": -0.04}}, {"quantity": "largest rise", "definition": "Each method's own largest rise from one state to a later one, between the reactants and the products, among the states that it calculated. In r²SCAN+rVV10 it's from the adsorbed complex to the saddle.", "eV": {"r²SCAN+rVV10": 2.96, "HSE06-D3(BJ)": 3.06, "rev-vdW-DF2": 2.83, "RPBE": 3.45, "ωB97M-V": 2.98}, "agreement": "The slab's 4 methods with dispersion span 0.23 eV, or 8% of r²SCAN+rVV10's value.", "zero_point_term_to_add_eV": {"r²SCAN+rVV10": -0.02}}, {"quantity": "adsorption energy", "definition": "The energy of the adsorbed complex less that of the reactants apart. It's negative where the gas binds, before it reacts. Only places near the reacting sites were searched.", "eV": {"r²SCAN+rVV10": -0.95, "HSE06-D3(BJ)": -1.02, "rev-vdW-DF2": -0.82, "RPBE": 0.5, "ωB97M-V": -1.0}, "agreement": "The slab's 4 methods with dispersion agree on the sign, and span 0.20 eV, or 21% of r²SCAN+rVV10's value. RPBE, without dispersion, has the opposite sign to r²SCAN+rVV10."}, {"quantity": "reaction energy", "definition": "The energy of the products apart less that of the reactants apart. It's negative where the step releases energy. The surface after was relaxed from this path's end, and may not be in its lowest form.", "eV": {"r²SCAN+rVV10": -0.99, "HSE06-D3(BJ)": -0.97, "rev-vdW-DF2": -0.89, "RPBE": -0.19, "ωB97M-V": -0.98}, "agreement": "The slab's 4 methods with dispersion agree on the sign, and span 0.10 eV, or 10% of r²SCAN+rVV10's value. RPBE, without dispersion, has the same sign as r²SCAN+rVV10."}, {"quantity": "reaction energy to the lowest product found", "definition": "The same equation's energy, to the lowest product of a separate search over sites and conformers, which a learned potential proposed and DFT relaxed. No path to that product was calculated. This case's series take this value. Its route or site, before it relaxed: across the silyl group's Si–O bond. In it O98 is bonded to Si74 and Al125; Al125 is bonded to O98, O137, O157 and C126; O137 is bonded to C135, Al125 and Al145.", "eV": {"r²SCAN+rVV10": -1.07, "HSE06-D3(BJ)": -1.1, "rev-vdW-DF2": -0.99, "RPBE": -0.36, "ωB97M-V": -1.07}, "agreement": "The slab's 4 methods with dispersion agree on the sign, and span 0.11 eV, or 10% of r²SCAN+rVV10's value. RPBE, without dispersion, has the same sign as r²SCAN+rVV10."}, {"quantity": "reaction energy before anything leaves", "definition": "The energy of the path's end less that of the reactants apart.", "eV": {"r²SCAN+rVV10": -1.26, "HSE06-D3(BJ)": -1.36, "rev-vdW-DF2": -1.16, "RPBE": 0.09, "ωB97M-V": -1.32}, "agreement": "The slab's 4 methods with dispersion agree on the sign, and span 0.20 eV, or 16% of r²SCAN+rVV10's value. RPBE, without dispersion, has the opposite sign to r²SCAN+rVV10."}, {"quantity": "desorption energy of what leaves", "definition": "The energy of the products apart less that of the path's end. It includes the surface's relaxation afterwards, and no barrier to it was searched for.", "eV": {"r²SCAN+rVV10": 0.26, "HSE06-D3(BJ)": 0.39, "rev-vdW-DF2": 0.28, "RPBE": -0.28, "ωB97M-V": 0.33}, "agreement": "The slab's 4 methods with dispersion agree on the sign, and span 0.13 eV, or 50% of r²SCAN+rVV10's value. RPBE, without dispersion, has the opposite sign to r²SCAN+rVV10."}], "notes": ["Where two minima follow each other on the path, the saddle between them wasn't located. They can differ in conformation or in bonding.", "No rate is given, since the barrier or the vibrations that were calculated don't support one."], "states": {"about": "All of these are r²SCAN+rVV10's, unless a key names another method. An atom's number is its place in the cell, and a bonded neighbour is any atom within about 1.3 times the sum of the covalent radii, which at a saddle can be a mere contact. Energies count from the surface before the step, with any arriving gas far away. An imaginary wavenumber is from DFT's curvature along a direction that the optimiser's model gave, so its size is a lower limit. Stiff vibrations are the harmonic ones above 1300 cm⁻¹, of the atoms around the reacting bonds alone. A slab's gap and edges are those of the whole thin slab at its k-points, surface states and underside included, so they aren't the material's own. Where a molecule has no bound empty level, its LUMO is a state of its box. The dipole is the whole cell's, and is positive where its positive end is on top.", "in_order": [{"state": "the surface before the step", "is": "a minimum", "lengths_Å": {"Si112–O98": 1.67}, "bonded_neighbours_Å": {"O98": "Si74 1.60, Si112 1.67", "Si112": "O98 1.67, C121 1.86, C117 1.86, C113 1.86"}, "bader_charges_e": {"O98": -1.69, "Si112": 3.05}, "gap_eV": {"r²SCAN+rVV10": 5.97, "HSE06-D3(BJ)": 6.82}, "band_edges_from_the_vacuum_eV": {"r²SCAN+rVV10": {"highest_filled": -7.32, "lowest_empty": -1.35}, "HSE06-D3(BJ)": {"highest_filled": -7.99, "lowest_empty": -1.17}}, "dipole_e_Å": 0.13}, {"state": "the arriving gas", "is": "a molecule of Al₂C₁₀H₂₆O₂", "lengths_Å": {"Al125–C130": 1.96, "Al125–O137": 1.85}, "stiff_vibrations_per_cm": [1447, 1449, 3000, 3069, 3074], "bonded_neighbours_Å": {"Al125": "O137 1.85, O157 1.85, C130 1.96, C126 1.96", "C130": "H131 1.09, H133 1.09, H132 1.10, Al125 1.96", "O137": "C135 1.44, Al125 1.85, Al145 1.85"}, "bader_charges_e": {"Al125": 2.46, "C130": -0.72, "O137": -1.47}, "homo_lumo_gap_eV": {"r²SCAN+rVV10": 5.59, "HSE06-D3(BJ)": 5.91}}, {"state": "the adsorbed complex", "is": "a minimum off the path, the lowest that was found with the gas whole, which may lie at another site", "energy_eV": -0.95, "lengths_Å": {"Al125–C130": 1.96, "Al125–O137": 1.86, "C150–H102": 2.17, "H153–H102": 1.87}, "stiff_vibrations_per_cm": [1448, 1450, 3003, 3073, 3077], "bonded_neighbours_Å": {"H102": "O99 0.97", "Al125": "O157 1.84, O137 1.86, C130 1.96, C126 1.98", "C130": "H131 1.09, H132 1.09, H133 1.10, Al125 1.96", "O137": "C135 1.44, Al145 1.85, Al125 1.86", "C150": "H152 1.09, H151 1.10, H153 1.10, Al145 1.97", "H153": "C150 1.10"}, "bader_charges_e": {"H102": 0.62, "Al125": 2.46, "C130": -0.72, "O137": -1.47, "C150": -0.72, "H153": -0.03, "sum over the atoms from the gas": 0.06}, "gap_eV": {"r²SCAN+rVV10": 4.91, "HSE06-D3(BJ)": 5.67}, "dipole_e_Å": 0.36}, {"state": "the path's start", "is": "a minimum", "energy_eV": -0.87, "lengths_Å": {"Al125–O98": 6.31, "Si112–C130": 5.42, "Si112–O98": 1.67, "Al125–C130": 1.96, "Al125–O137": 1.86}}, {"state": "the saddle", "is": "a saddle", "energy_eV": 2.01, "lengths_Å": {"Al125–O98": 4.87, "Si112–C130": 1.98, "Si112–O98": 2.34, "Al125–C130": 2.18, "Al125–O137": 1.81}, "angles_deg": {"Si112–O98–Al125": 55, "C130–Al125–O98": 15, "O137–Al125–O98": 113, "O98–Si112–C130": 81, "Al125–C130–Si112": 152}, "imaginary_wavenumber_per_cm": 80, "stiff_vibrations_per_cm": [1386, 1433, 2956, 3111, 3168], "bonded_neighbours_Å": {"O98": "Si74 1.58", "Si112": "C113 1.87, C121 1.87, C117 1.93, C130 1.98", "Al125": "O157 1.78, O137 1.81, C126 1.93, C130 2.18", "C130": "H133 1.09, H131 1.09, H132 1.10, Si112 1.98, Al125 2.18", "O137": "C135 1.45, Al125 1.81, Al145 1.89"}, "bader_charges_e": {"O98": -1.6, "Si112": 2.92, "Al125": 2.47, "C130": -0.89, "O137": -1.47}, "gap_eV": {"r²SCAN+rVV10": 4.92, "HSE06-D3(BJ)": 5.44}, "dipole_e_Å": 1.22}, {"state": "intermediate 1", "is": "a minimum", "energy_eV": 1.79, "lengths_Å": {"Al125–O98": 4.47, "Si112–C130": 1.95, "Si112–O98": 3.57, "Al125–C130": 2.15, "Al125–O137": 1.8}}, {"state": "the path's end", "is": "a minimum", "energy_eV": -1.26, "lengths_Å": {"Al125–O98": 1.74, "Si112–C130": 1.88, "Si112–O98": 6.99, "Al125–C130": 5.82, "Al125–O137": 1.83}, "stiff_vibrations_per_cm": [1452, 1457, 3011, 3089, 3097], "bonded_neighbours_Å": {"O98": "Si74 1.60, Al125 1.74", "Si112": "C121 1.87, C113 1.87, C117 1.88, C130 1.88", "Al125": "O98 1.74, O157 1.82, O137 1.83, C126 1.94", "C130": "H133 1.09, H131 1.09, H132 1.09, Si112 1.88", "O137": "C135 1.45, Al125 1.83, Al145 1.87"}, "bader_charges_e": {"O98": -1.69, "Si112": 2.94, "Al125": 2.52, "C130": -0.74, "O137": -1.47}, "gap_eV": {"r²SCAN+rVV10": 4.91, "HSE06-D3(BJ)": 5.76}, "dipole_e_Å": 0.21}, {"state": "the surface after the step", "is": "a minimum", "lengths_Å": {"Al125–O98": 1.74, "Al125–O137": 1.84}, "bonded_neighbours_Å": {"O98": "Si74 1.60, Al125 1.74", "Al125": "O98 1.74, O157 1.83, O137 1.84, C126 1.94", "O137": "C135 1.46, Al125 1.84, Al145 1.86"}, "bader_charges_e": {"O98": -1.69, "Al125": 2.52, "O137": -1.47}, "gap_eV": {"r²SCAN+rVV10": 5.2, "HSE06-D3(BJ)": 6.0}, "band_edges_from_the_vacuum_eV": {"r²SCAN+rVV10": {"highest_filled": -6.39, "lowest_empty": -1.19}, "HSE06-D3(BJ)": {"highest_filled": -7.01, "lowest_empty": -1.01}}, "dipole_e_Å": 0.3}, {"state": "the leaving gas", "is": "a molecule of SiC₄H₁₂", "lengths_Å": {"Si112–C130": 1.87}, "stiff_vibrations_per_cm": [1455, 1456, 3025, 3097, 3098], "bonded_neighbours_Å": {"Si112": "C130 1.87, C113 1.87, C117 1.87, C121 1.87", "C130": "H131 1.09, H133 1.09, H132 1.09, Si112 1.87"}, "bader_charges_e": {"Si112": 2.94, "C130": -0.72}, "homo_lumo_gap_eV": {"r²SCAN+rVV10": 7.08, "HSE06-D3(BJ)": 7.36}}]}, "structures": {"about": "Positions in Å of the reacting groups and the atoms that hold them, with the vacuum along +z. The slab is periodic in its plane, so two bonded atoms may be printed a cell apart. The minima and saddles are r²SCAN+rVV10's.", "the path's start": "Si74 1.21 10.60 12.35; O98 1.35 11.22 13.83; Si112 1.32 10.62 15.39; C113 2.16 11.93 16.41; H114 2.21 11.64 17.47; H115 3.18 12.06 16.04; H116 1.65 12.89 16.36; C117 -0.46 10.34 15.85; H118 -1.05 11.25 15.77; H119 -0.55 9.97 16.87; H120 -0.91 9.59 15.19; C121 2.25 9.01 15.51; H122 1.71 8.20 15.01; H123 2.35 8.73 16.56; H124 3.25 9.05 15.08; Al125 -3.84 12.51 17.18; C126 -3.21 11.41 18.67; H127 -3.97 10.68 18.95; H128 -2.31 10.84 18.44; H129 -3.00 12.00 19.57; C130 -3.95 11.83 15.35; H131 -4.28 10.79 15.36; H132 -3.01 11.82 14.80; H133 -4.68 12.37 14.73; C134 -1.62 16.10 17.09; C135 -1.87 14.73 17.69; C136 -0.79 13.75 17.30; O137 -3.16 14.25 17.22; H138 -1.49 16.02 16.01; H139 -2.43 16.80 17.31; H140 -0.70 16.52 17.50; H141 -1.93 14.80 18.78; H142 -0.72 13.68 16.21; H143 -0.96 12.76 17.72; H144 0.18 14.11 17.67; Al145 -4.74 15.11 17.65; C146 -5.38 16.15 16.11; H147 -6.35 16.62 16.32; H148 -5.47 15.50 15.24; H149 -4.65 16.94 15.89; C150 -4.69 15.87 19.44; H151 -4.05 16.76 19.51; H152 -5.68 16.19 19.77; H153 -4.32 15.15 20.18; C154 -6.91 11.51 17.59; C155 -6.76 12.98 17.27; C156 -7.73 13.85 18.05; O157 -5.41 13.40 17.58; H158 -6.73 11.33 18.65; H159 -6.21 10.91 17.00; H160 -7.92 11.18 17.34; H161 -6.91 13.14 16.19; H162 -7.56 13.73 19.12; H163 -7.61 14.91 17.79; H164 -8.76 13.57 17.82", "the saddle": "Si74 1.11 10.78 12.49; O98 1.20 11.56 13.86; Si112 1.76 11.14 16.09; C113 2.82 12.67 15.92; H114 3.78 12.49 16.40; H115 3.00 12.99 14.90; H116 2.33 13.48 16.46; C117 2.07 10.80 17.96; H118 2.04 11.69 18.58; H119 3.08 10.38 18.07; H120 1.38 10.06 18.39; C121 2.09 9.41 15.44; H122 1.19 8.99 14.98; H123 2.41 8.75 16.24; H124 2.85 9.40 14.66; Al125 -1.92 11.86 17.60; C126 -2.33 10.22 18.53; H127 -2.67 9.43 17.84; H128 -1.47 9.81 19.06; H129 -3.13 10.37 19.26; C130 -0.15 11.59 16.34; H131 -0.51 10.58 16.55; H132 0.04 12.25 17.20; H133 -0.57 12.06 15.45; C134 -1.01 15.07 20.13; C135 -1.29 13.60 19.94; C136 -0.07 12.76 20.25; O137 -1.70 13.37 18.57; H138 -0.22 15.40 19.46; H139 -1.90 15.68 19.94; H140 -0.70 15.26 21.16; H141 -2.13 13.29 20.58; H142 0.78 13.09 19.65; H143 -0.24 11.70 20.05; H144 0.20 12.86 21.30; Al145 -3.07 14.38 17.74; C146 -2.37 15.94 16.80; H147 -2.13 16.77 17.48; H148 -3.12 16.30 16.10; H149 -1.46 15.71 16.23; C150 -4.54 14.51 19.02; H151 -4.24 14.94 19.98; H152 -5.36 15.14 18.64; H153 -4.98 13.53 19.24; C154 -4.72 11.14 15.96; C155 -4.12 12.50 15.68; C156 -5.15 13.60 15.66; O157 -3.13 12.82 16.72; H158 -5.20 11.12 16.94; H159 -3.97 10.35 15.91; H160 -5.48 10.93 15.20; H161 -3.57 12.48 14.74; H162 -5.66 13.67 16.63; H163 -4.69 14.56 15.42; H164 -5.89 13.39 14.90", "the path's end": "Si74 1.15 10.60 12.48; O98 1.19 11.14 13.98; Si112 6.13 15.31 16.63; C113 6.18 17.14 17.06; H114 7.10 17.40 17.59; H115 6.13 17.75 16.16; H116 5.34 17.41 17.71; C117 6.02 14.34 18.23; H118 5.17 14.65 18.84; H119 6.92 14.49 18.83; H120 5.92 13.27 18.04; C121 7.69 14.79 15.75; H122 7.65 13.73 15.47; H123 8.57 14.93 16.38; H124 7.86 15.35 14.83; Al125 0.88 10.52 15.58; C126 1.40 8.67 15.87; H127 0.69 7.98 15.41; H128 2.38 8.43 15.43; H129 1.45 8.41 16.93; C130 4.64 14.97 15.55; H131 4.50 13.90 15.40; H132 3.72 15.37 15.99; H133 4.75 15.43 14.57; C134 2.57 13.08 18.43; C135 2.40 11.69 17.84; C136 3.67 11.18 17.19; O137 1.33 11.74 16.86; H138 2.88 13.78 17.66; H139 1.64 13.44 18.88; H140 3.33 13.06 19.21; H141 2.08 11.00 18.63; H142 3.99 11.85 16.39; H143 3.53 10.18 16.78; H144 4.47 11.13 17.94; Al145 -0.41 12.15 17.43; C146 -0.95 13.98 17.01; H147 -0.87 14.63 17.89; H148 -1.99 14.03 16.67; H149 -0.33 14.43 16.23; C150 -0.71 11.43 19.23; H151 -0.19 12.01 20.00; H152 -1.78 11.47 19.50; H153 -0.40 10.39 19.35; C154 -2.24 9.14 16.92; C155 -2.04 10.20 15.86; C156 -3.19 11.18 15.79; O157 -0.81 10.93 16.11; H158 -2.39 9.59 17.90; H159 -1.38 8.47 16.97; H160 -3.13 8.55 16.67; H161 -1.92 9.72 14.88; H162 -3.33 11.67 16.76; H163 -3.01 11.95 15.04; H164 -4.12 10.66 15.54"}, "run_times": ["search for the lowest product with the learned potential PET-MAD and D3(BJ), 2 runs (134 to 164 atoms): 604 to 896 s each on 16 vCPUs (AMD EPYC, Intel Xeon).", "first guesses at the step's saddles with the learned potential PET-MAD and D3(BJ), 2 runs (134 to 164 atoms): 273 to 709 s each on 16 vCPUs (Intel Xeon).", "relaxations with a learned potential, and not DFT, 3 runs (124 to 164 atoms): 37 to 62 s each on one shared H100.", "checks of the proposed structures with the learned potential PET-MAD and D3(BJ), 3 runs (134 to 164 atoms): 56 to 361 s each on 8 vCPUs (AMD EPYC, Intel Xeon).", "r²SCAN+rVV10 relaxation in our DFT code, with the learned potential PET-MAD choosing the steps, 17 runs (112 to 164 atoms): 32 to 545 s each on 16 vCPUs (AMD EPYC, AMD EPYC 9755, Intel Xeon, Intel Xeon Platinum 8488C).", "r²SCAN+rVV10 single point in our DFT code, with a search for lower electronic states, 21 runs (112 to 164 atoms): 43 to 222 s each on 16 vCPUs (AMD EPYC, AMD EPYC 9755, AMD EPYC 9R45, Intel Xeon, Intel Xeon 6975P-C).", "r²SCAN+rVV10 relaxation of a molecule in our DFT code, with the learned potential PET-MAD choosing the steps, 2 runs (17 to 22 atoms): 37 to 50 s each on 8 vCPUs (AMD EPYC, AMD EPYC 9755).", "r²SCAN+rVV10 single point of a molecule in our DFT code, with a search for lower electronic states, 2 runs (17 to 22 atoms): 43 to 52 s each on 8 vCPUs (AMD EPYC).", "search for the step's paths with the learned potential PET-MAD and D3(BJ) (164 atoms): 10,644 s on 16 vCPUs (AMD EPYC).", "searches for saddles and their ends with a learned potential, and not DFT, 3 runs (164 atoms): 61 to 562 s each on one shared H100.", "turning groups about their bonds, with no energies: 4 s on 4 vCPUs (Intel Xeon).", "r²SCAN+rVV10 relaxation of a molecule in our DFT code, with the learned potential PET-MAD choosing the steps (40 atoms): 90 s on 16 vCPUs (Intel Xeon 6975P-C).", "r²SCAN+rVV10 single point of a molecule in our DFT code, with a search for lower electronic states (40 atoms): 96 s on 16 vCPUs (Intel Xeon).", "r²SCAN+rVV10 search for saddles and their ends in our DFT code, with the learned potential PET-MAD choosing the steps (164 atoms): 7,450 s on 16 vCPUs (Intel Xeon).", "rev-vdW-DF2 single point in our DFT code, with a search for lower electronic states, 2 runs (124 to 147 atoms): 62 to 71 s each on 16 vCPUs (AMD EPYC, Intel Xeon).", "RPBE single point in our DFT code, with a search for lower electronic states, 2 runs (124 to 147 atoms): 34 to 61 s each on 16 vCPUs (AMD EPYC, Intel Xeon).", "HSE06-D3(BJ) single point in our DFT code, with a search for lower electronic states (147 atoms): 413 s on 16 vCPUs (Intel Xeon).", "ωB97M-V single point in our DFT code, with a search for lower electronic states (147 atoms): 1,184 s on 16 vCPUs (Intel Xeon).", "rev-vdW-DF2 single point of a molecule in our DFT code, with a search for lower electronic states (40 atoms): 62 s on 16 vCPUs (Intel Xeon).", "RPBE single point of a molecule in our DFT code, with a search for lower electronic states (40 atoms): 38 s on 16 vCPUs (Intel Xeon).", "HSE06-D3(BJ) single point of a molecule in our DFT code, with a search for lower electronic states (40 atoms): 113 s on 16 vCPUs (Intel Xeon).", "ωB97M-V single point of a molecule in our DFT code, with a search for lower electronic states (40 atoms): 188 s on 16 vCPUs (AMD EPYC).", "rev-vdW-DF2 single point of a molecule in our DFT code, with a search for lower electronic states (17 atoms): 74 s on 8 vCPUs (Intel Xeon).", "RPBE single point of a molecule in our DFT code, with a search for lower electronic states (17 atoms): 45 s on 8 vCPUs (Intel Xeon).", "HSE06-D3(BJ) single point of a molecule in our DFT code, with a search for lower electronic states (17 atoms): 69 s on 8 vCPUs (AMD EPYC 9755).", "ωB97M-V single point of a molecule in our DFT code, with a search for lower electronic states (17 atoms): 253 s on 8 vCPUs (Intel Xeon).", "HSE06-D3(BJ) single point in our DFT code, with a search for lower electronic states (124 atoms): 19 s on one H200.", "ωB97M-V single point in our DFT code, with a search for lower electronic states (124 atoms): 26 s on one H200.", "rev-vdW-DF2 single points on 4 structures in our DFT code, with a search for lower electronic states (164 atoms): 166 s on 16 vCPUs (AMD EPYC).", "RPBE single points on 4 structures in our DFT code, with a search for lower electronic states (164 atoms): 432 s on 16 vCPUs (Intel Xeon).", "HSE06-D3(BJ) single points on 4 structures in our DFT code, with a search for lower electronic states (164 atoms): 2,231 s on 16 vCPUs (Intel Xeon).", "ωB97M-V single points on 4 structures in our DFT code, with a search for lower electronic states (164 atoms): 4,952 s on 16 vCPUs (Intel Xeon).", "r²SCAN+rVV10 force constants by finite differences in our DFT code, 6 runs (40 to 164 atoms): 362 to 2,433 s each on 16 vCPUs (AMD EPYC, Intel Xeon).", "r²SCAN+rVV10 force constants by finite differences in our DFT code (17 atoms): 651 s on 8 vCPUs (Intel Xeon)."]}